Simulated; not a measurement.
{"formula": "VPt8", "space_group": "I4/mmm", "property": "a calculation that gave no result", "of": {"calculation": "the vibrations' shifts with pressure"}, "method": {"name": "the vibrations' shifts with pressure, for the crystal as relaxed in r²SCAN", "program": "dft"}, "caution": "The crystal's structure or ground state is in some doubt; see the notes after the results.", "structure": {"cell": {"a": 8.335, "c": 3.881}, "sites": [["V", "2a", 0, 0, 0], ["Pt", "8h", 0.3393, 0.3393, 0], ["Pt", "8i", 0.3283, 0, 0]], "relaxed_in": "r²SCAN", "starting_structure": "a calculated one from the Materials Project"}, "ground_state": {"method": "r²SCAN", "program": "dft", "energy_above_hull_meV_per_atom": 0, "magnetic_order": "ferromagnetic", "kind_of_order_is_decided_in_this_method": false}, "notes_on_the_results": {"notes": ["The force constants of the relaxed, squeezed and stretched cells couldn't all be had. The electrons settled in another magnetic state.", "The remaining notes are on the crystal's structure and ground state.", "The magnetic order is undecided, since the lowest states are too close to rank with confidence. DFT often gives a metal weak moments that the real one lacks, so this one's may not be real."]}, "run_times": {"this_calculation": ["r²SCAN relaxation in a fixed cell, 6 runs (9 atoms, 648 k-points, spin-polarised): from 15 s (1 step) to 37 s (3 steps) on 16 vCPUs (AMD EPYC), summing to 2.5 min.", "r²SCAN finite-difference Γ-point phonons with their ground state (9 atoms, 648 k-points, spin-polarised): 9.9 min on 16 vCPUs (AMD EPYC).", "Together these used 3.3 vCPU-hours."]}}